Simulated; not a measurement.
{"formula": "MgMn4Cr2O12", "space_group": "C2", "property": "orbital make-up of the electronic states", "method": {"name": "r²SCAN+U+rVV10 (U = 1.7 eV on Mn and 1 eV on Cr), with Löwdin's projections of the states", "program": "our DFT code", "known_error": "In our tests on eleven compounds of Cr to Ni, VASP's U, which acts on other orbitals than our DFT code's, gave the d states 1 to 9 points more of the valence edge, in one made the lowest empty state another band's, and moved the d states' centre up by up to 0.4 eV and the anion's p down by up to 0.6 in the five where those were compared, while another choice of orbitals often changes a share by 10 to 60% of itself."}, "notes": ["Our DFT code projects the states on free atoms' orbitals, made orthogonal by Löwdin's method, and our own script averages over energy, so counts and shares are approximate.", "A shell's centre is the mean energy of the middle 80% of its filled states, over all its element's atoms, and its marks are the means around their 10% and 90% points. Its count includes its share of the bonds, so a formally empty shell has one too.", "What a shell has below the lowest energy that is counted, as in the 2s bands of N, O and F, is left out, so its count can be short.", "Energies are from the valence-band top, and states are counted down to −12 eV. A shell may have gaps between its marks, so its centre is a mean and needn't be a level. Weight in a distant band can pull a mark far out, and the centre too.", "The U lowers the filled states of the shell that it acts on and raises the empty ones, so these figures depend on its size.", "The shares of the highest filled and the lowest empty state are means over any states that are degenerate with them. Those within 0.3 eV can differ, since a flatter band nearby can outweigh that state.", "The rest of the states lies in shells that aren't named, such as most elements' outer s, or in no orbital, as between the atoms. Most metals' empty p shells aren't projected on, so their neighbours' counts and shares take in part of that weight.", "The remaining notes are on the crystal's structure and ground state.", "In our tests on oxides, the gap in r²SCAN with a U missed measured ones by 0.5 eV on average, and was about as often too wide as too narrow.", "r²SCAN+U+rVV10 can choose the wrong magnetic order, or give one to a crystal that really has none."], "caution": "The crystal's structure or ground state is in some doubt; see the notes after the results.", "structure": {"cell": {"a": 8.642, "b": 4.972, "c": 9.574, "beta": 99.12}, "sites": [["Mg", "2a", 0, 0.0813, 0], ["Mn", "4c", 0.0427, 0.4175, 0.2643], ["Mn", "4c", 0.1248, 0.9147, 0.7358], ["Cr", "4c", 0.2106, 0.9147, 0.2669], ["O", "4c", 0.0192, 0.7597, 0.154], ["O", "4c", 0.1014, 0.5878, 0.6378], ["O", "4c", 0.1337, 0.2393, 0.8465], ["O", "4c", 0.0541, 0.0881, 0.3633], ["O", "4c", 0.2265, 0.5704, 0.3627], ["O", "4c", 0.3174, 0.7499, 0.8461]], "relaxed_in": "r²SCAN+U+rVV10 (U = 1.7 eV on Mn and 1 eV on Cr)", "starting_structure": "a calculated one from the Materials Project"}, "values": {"filled_shells": {"Mn 3d": {"electrons_per_atom": 4.8, "centre_eV": -4.6, "lower_mark_eV": -6.7, "upper_mark_eV": -2.1}, "Cr 3d": {"electrons_per_atom": 4.1, "centre_eV": -2.27, "lower_mark_eV": -5.7, "upper_mark_eV": -0.2}, "O 2p": {"electrons_per_atom": 4.9, "centre_eV": -3.69, "lower_mark_eV": -6.0, "upper_mark_eV": -1.5}}, "shares_within_0.3_eV_of_the_valence_band_top_percent": {"Cr 3d": 51, "O 2p": 38, "Mn 3d": 7, "the rest": 4}, "shares_within_0.3_eV_of_the_conduction_band_bottom_percent": {"Mn 3d": 49, "O 2p": 41, "Cr 3d": 2, "the rest": 7}, "shares_of_the_highest_filled_state_percent": {"O 2p": 45, "Cr 3d": 43, "Mn 3d": 7, "the rest": 4}, "shares_of_the_lowest_empty_state_percent": {"Mn 3d": 48, "O 2p": 36, "Cr 3d": 6, "the rest": 10}, "other_spins_edge_below_the_valence_band_top_eV": 1.13, "other_spins_edge_above_the_conduction_band_bottom_eV": 0.86, "top_and_bottom_have_opposite_spins": false}, "ground_state": {"method": "r²SCAN+U+rVV10", "program": "our DFT code", "energy_above_hull_meV_per_atom": 90, "magnetic_order": "ferromagnetic", "kind_of_order_is_decided_in_this_method": false}, "notes_on_the_results": {"notes": ["The remaining notes are on the crystal's structure and ground state.", "The crystal's relaxation moved far from the starting structure.", "The magnetic order is undecided, since the lowest states are too close to rank with confidence.", "The gap depends on the order: in r²SCAN+U+rVV10 and on the same k-points, another state, with opposed spins and no net moment, has a gap that is 0.08 eV wider."]}, "run_times": {"this_property": ["Our DFT code, r²SCAN+U+rVV10 single point with density of states (19 atoms, 108 k-points, 1,014-point k-mesh for the density of states, spin-polarised): 2.6 min on 16 vCPUs (AMD EPYC)."]}}